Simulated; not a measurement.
{"formula": "Rb2La2PuO6", "space_group": "C2/m", "property": "electric field gradients and quadrupole couplings", "method": {"name": "r²SCAN+U (U = 1 eV on Pu)", "program": "dft", "known_error": "In our tests on 74 crystals, none a known magnet or with a U, 83 quadrupole couplings lay typically 10% from the measured ones, but small ones can be far off, and in four salts with nearly degenerate d orbitals Fe's Mössbauer splittings were mostly 1.6 to 3 times too large."}, "notes": ["The gradients are for atoms at rest. Vzz is the tensor's principal value of largest size. A coupling is the size of eQVzz/h, for the isotope's tabulated quadrupole moment Q (Stone, IAEA, INDC(NDS)-0833, 2021). A site's number counts its element's sites in the structure's order.", "Spin–orbit coupling is left out, which can move the gradients at and beside Pu. In our tests it moved some heavy elements' by next to nothing, and Bi's in Bi₂Se₃ by over half.", "The gradients are those of the magnetic state, whose order, uneven filling of the orbitals or slight distortion can give a site a gradient or an asymmetry that the structure's symmetry forbids. Where it makes a site's atoms differ, the largest is given. An NQR line leaves out the hyperfine field of that order, which would split it.", "The remaining notes are on the crystal's structure and ground state.", "With spin–orbit coupling a gap in r²SCAN+U is usually too narrow, so it needn't be nearer the real one than the gap without.", "r²SCAN+U can choose the wrong magnetic order, or give one to a crystal that really has none."], "caution": "The crystal's structure or ground state is in some doubt; see the notes after the results.", "structure": {"cell": {"a": 6.367, "b": 10.936, "c": 6.911, "beta": 107.14}, "sites": [["Rb", "4g", 0, 0.1665, 0], ["La", "4h", 0, 0.3341, 0.5], ["Pu", "2c", 0, 0, 0.5], ["O", "4i", 0.2454, 0, 0.3313], ["O", "8j", 0.2063, 0.1619, 0.6666]], "relaxed_in": "r²SCAN+U (U = 1 eV on Pu)", "starting_structure": "a calculated one from the Alexandria database"}, "values": {"sites": {"Rb": {"Vzz_1e21_V_per_m2": -7.54, "asymmetry": 0.02, "isotope": "87Rb", "quadrupole_coupling_size_MHz": 24.3, "highest_NQR_line_MHz": 12.2}, "La": {"Vzz_1e21_V_per_m2": 24.1, "asymmetry": 0.08, "Vzz_axis": "at 64° to its shortest bond (to O)", "isotope": "139La", "quadrupole_coupling_size_MHz": 120, "highest_NQR_line_MHz": 25.7}, "Pu": {"Vzz_1e21_V_per_m2": null}, "O1": {"Vzz_1e21_V_per_m2": 0.56, "asymmetry": 0.74, "isotope": "17O", "quadrupole_coupling_size_MHz": 0.349, "highest_NQR_line_MHz": 0.096}, "O2": {"Vzz_1e21_V_per_m2": 1.76, "asymmetry": 0.61, "isotope": "17O", "quadrupole_coupling_size_MHz": 1.09, "highest_NQR_line_MHz": 0.307}}}, "ground_state": {"method": "r²SCAN+U", "program": "dft", "energy_above_hull_meV_per_atom": 49, "magnetic_order": "ferromagnetic", "kind_of_order_is_decided_in_this_method": false}, "notes_on_the_results": {"notes": ["In 10²¹ V/m², Vzz comes out as +56.4 (asymmetry 0.15) at Pu. That isn't given as a value, since the f shell may be partly filled, and this calculation can't be relied on for which of its orbitals are filled.", "The remaining notes are on the crystal's structure and ground state.", "The ground state's moments on plutonium are the spins alone, without the orbital moments that spin–orbit coupling brings. The real moments on plutonium, and their order, may be quite different, or they may vanish.", "The magnetic order is undecided, since the lowest states are too close to rank with confidence.", "The electrons with a U may settle in several states, and this is the lowest that a search found in this cell."]}, "run_times": {"this_property": ["r²SCAN+U single point with electric field gradients (11 atoms, 192 k-points, spin-polarised): 41 s on 16 vCPUs (Intel Xeon)."]}}